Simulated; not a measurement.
{"formula": "BiMgO3", "space_group": "Pnma", "property": "phonon spectrum", "method": {"name": "harmonic phonons by finite displacements in r²SCAN", "program": "Our DFT code for the forces and phonopy 4.13 for the interpolation, with our own scripts for the force constants and sums", "known_error": "In our tests of r²SCAN, 11 of 136 crystals with a measured structure had an imaginary mode, and in 7 crystals whose lowest mode was at 20i to 73i cm⁻¹, VASP's lay within 9 cm⁻¹ of it."}, "notes": ["The force constants are from frozen waves at 8 distinct wavevectors, on a superlattice that is at least 10 Å across.", "The electrons are smeared by 0.15 eV, which weakens any anomaly that comes from the Fermi surface.", "The zone's boundary is listed only where a wave doubles the cell.", "In a metal an imaginary mode can depend on the functional: in our test on a compound without moments, one of about 70i cm⁻¹ in r²SCAN was a real 75 in PBEsol.", "The k-points can move a metal's low modes far: in our tests a denser mesh raised one by half in one metal, and made a large imaginary one real in another.", "The dispersion's lines are in the reciprocal axes of the conventional cell, and run from Γ up to the wave that doubles the primitive cell. A point with * is interpolated, which is least sure for the lowest branches, and can make a real mode imaginary.", "A negative frequency is an imaginary one.", "Wavevectors q are in the reciprocal axes of the conventional cell.", "The vibrations are calculated without spin–orbit coupling, which can shift them with such heavy atoms."], "caution": "Some of these results are doubtful; see the notes after them.", "structure": {"cell": {"a": 5.641, "b": 7.894, "c": 5.34}, "sites": [["Bi", "4c", 0.0555, 0.25, 0.4777], ["Mg", "4a", 0, 0, 0], ["O", "4c", 0.4328, 0.25, 0.6412], ["O", "8d", 0.1881, 0.5689, 0.6846]], "relaxed_in": "r²SCAN", "starting_structure": "a calculated one from the Open Quantum Materials Database"}, "values": {"has_imaginary_modes": true, "most_imaginary_frequency_cm-1": -462, "most_imaginary_at": "Γ", "highest_frequency_cm-1": 542, "optical_frequencies_at_gamma_cm-1": [-462, -403, 14, 28, 56, 65, 82, 93, 96, 118, 126, 146, 148, 169, 181, 211, 231, 238, 251, 252, 255, 257, 272, 273, 293, 295, 295, 300, 315, 318, 338, 339, 340, 344, 357, 367, 372, 379, 379, 379, 383, 421, 427, 434, 435, 441, 452, 454, 458, 476, 479, 488, 512, 518, 521, 521, 526], "frequencies_at_zone_boundary_cm-1": {"q = (0, 1/2, 0)": [-427, -427, 13, 13, 50, 50, 58, 58, 72, 72, 97, 97, 128, 128, 139, 139, 163, 163, 229, 229, 246, 246, 248, 248, 266, 266, 286, 286, 295, 295, 302, 302, 324, 324, 344, 344, 361, 361, 367, 367, 371, 371, 379, 379, 435, 435, 443, 443, 446, 446, 452, 452, 478, 478, 504, 504, 514, 514, 523, 523], "q = (0, 0, 1/2)": [-155, -155, 44, 44, 61, 61, 63, 63, 80, 80, 123, 123, 124, 124, 150, 150, 159, 159, 201, 201, 220, 220, 250, 250, 264, 264, 292, 292, 305, 305, 317, 317, 319, 319, 335, 335, 342, 342, 343, 343, 381, 381, 406, 406, 406, 406, 433, 433, 451, 451, 462, 462, 472, 472, 479, 479, 527, 527, 540, 540], "q = (0, 1/2, 1/2)": [-139, -139, -53, -53, 39, 39, 78, 78, 92, 92, 117, 117, 136, 136, 150, 150, 151, 151, 181, 181, 216, 216, 254, 254, 264, 264, 291, 291, 314, 314, 318, 318, 323, 323, 330, 330, 336, 336, 360, 360, 371, 371, 402, 402, 406, 406, 439, 439, 452, 452, 458, 458, 478, 478, 479, 479, 531, 531, 536, 536], "q = (1/2, 0, 1/2)": [-117, -117, -62, -62, 8, 8, 71, 71, 88, 88, 113, 113, 141, 141, 167, 167, 170, 170, 191, 191, 234, 234, 242, 242, 275, 275, 288, 288, 296, 296, 325, 325, 328, 328, 337, 337, 362, 362, 362, 362, 381, 381, 399, 399, 408, 408, 432, 432, 449, 449, 461, 461, 493, 493, 494, 494, 507, 507, 513, 513], "q = (1/2, 0, 0)": [-117, -117, -52, -52, 35, 35, 66, 66, 87, 87, 120, 120, 131, 131, 132, 132, 184, 184, 202, 202, 239, 239, 252, 252, 282, 282, 293, 293, 299, 299, 323, 323, 327, 327, 332, 332, 353, 353, 368, 368, 372, 372, 390, 390, 429, 429, 432, 432, 450, 450, 452, 452, 482, 482, 488, 488, 515, 515, 525, 525], "q = (1/2, 1/2, 0)": [-104, -104, -104, -104, 70, 70, 70, 70, 106, 106, 106, 106, 141, 141, 141, 141, 189, 189, 189, 189, 248, 248, 248, 248, 291, 291, 291, 291, 299, 299, 299, 299, 331, 331, 331, 331, 353, 353, 353, 353, 393, 393, 393, 393, 431, 431, 431, 431, 453, 453, 453, 453, 481, 481, 481, 481, 520, 520, 520, 520], "q = (1/2, 1/2, 1/2)": [-98, -98, -98, -98, 69, 69, 69, 69, 99, 99, 99, 99, 158, 158, 158, 158, 183, 183, 183, 183, 236, 236, 236, 236, 270, 270, 270, 270, 316, 316, 316, 316, 349, 349, 349, 349, 354, 354, 354, 354, 378, 378, 378, 378, 426, 426, 426, 426, 460, 460, 460, 460, 494, 494, 494, 494, 507, 507, 507, 507]}, "dispersion_cm-1": {"(ζ, 0, 0)": {"ζ = 0": [-462, -403, 0, 0, 0, 14, 28, 56, 65, 82, 93, 96, 118, 126, 146, 148, 169, 181, 211, 231, 238, 251, 252, 255, 257, 272, 273, 293, 295, 295, 300, 315, 318, 338, 339, 340, 344, 357, 367, 372, 379, 379, 379, 383, 421, 427, 434, 435, 441, 452, 454, 458, 476, 479, 488, 512, 518, 521, 521, 526], "ζ = 1/4*": [-346, -301, -11, 16, 39, 48, 65, 66, 77, 92, 97, 99, 114, 130, 135, 145, 156, 200, 201, 228, 233, 247, 249, 249, 250, 277, 283, 288, 295, 303, 306, 313, 325, 338, 340, 346, 346, 346, 347, 365, 371, 376, 398, 404, 411, 422, 437, 437, 440, 447, 465, 470, 470, 490, 499, 503, 509, 523, 523, 526], "ζ = 1/2": [-117, -117, -52, -52, 35, 35, 66, 66, 87, 87, 120, 120, 131, 131, 132, 132, 184, 184, 202, 202, 239, 239, 252, 252, 282, 282, 293, 293, 299, 299, 323, 323, 327, 327, 332, 332, 353, 353, 368, 368, 372, 372, 390, 390, 429, 429, 432, 432, 450, 450, 452, 452, 482, 482, 488, 488, 515, 515, 525, 525]}, "(0, ζ, 0)": {"ζ = 0": [-462, -403, 0, 0, 0, 14, 28, 56, 65, 82, 93, 96, 118, 126, 146, 148, 169, 181, 211, 231, 238, 251, 252, 255, 257, 272, 273, 293, 295, 295, 300, 315, 318, 338, 339, 340, 344, 357, 367, 372, 379, 379, 379, 383, 421, 427, 434, 435, 441, 452, 454, 458, 476, 479, 488, 512, 518, 521, 521, 526], "ζ = 1/4*": [-450, -409, -9, 22, 29, 43, 50, 60, 62, 76, 88, 103, 121, 124, 140, 148, 167, 173, 219, 231, 239, 250, 251, 254, 260, 269, 278, 294, 295, 295, 298, 310, 317, 334, 341, 349, 351, 352, 367, 370, 374, 375, 379, 382, 428, 434, 436, 441, 441, 452, 452, 454, 475, 485, 488, 512, 517, 520, 522, 522], "ζ = 1/2": [-427, -427, 13, 13, 50, 50, 58, 58, 72, 72, 97, 97, 128, 128, 139, 139, 163, 163, 229, 229, 246, 246, 248, 248, 266, 266, 286, 286, 295, 295, 302, 302, 324, 324, 344, 344, 361, 361, 367, 367, 371, 371, 379, 379, 435, 435, 443, 443, 446, 446, 452, 452, 478, 478, 504, 504, 514, 514, 523, 523]}, "(0, 0, ζ)": {"ζ = 0": [-462, -403, 0, 0, 0, 14, 28, 56, 65, 82, 93, 96, 118, 126, 146, 148, 169, 181, 211, 231, 238, 251, 252, 255, 257, 272, 273, 293, 295, 295, 300, 315, 318, 338, 339, 340, 344, 357, 367, 372, 379, 379, 379, 383, 421, 427, 434, 435, 441, 452, 454, 458, 476, 479, 488, 512, 518, 521, 521, 526], "ζ = 1/4*": [-370, -300, 2, 41, 48, 50, 58, 67, 69, 70, 85, 104, 115, 137, 140, 144, 169, 178, 191, 234, 235, 240, 248, 253, 255, 276, 287, 287, 291, 298, 307, 317, 328, 333, 335, 339, 340, 352, 357, 369, 380, 380, 387, 393, 411, 424, 424, 441, 442, 453, 454, 464, 470, 474, 494, 497, 520, 528, 528, 540], "ζ = 1/2": [-155, -155, 44, 44, 61, 61, 63, 63, 80, 80, 123, 123, 124, 124, 150, 150, 159, 159, 201, 201, 220, 220, 250, 250, 264, 264, 292, 292, 305, 305, 317, 317, 319, 319, 335, 335, 342, 342, 343, 343, 381, 381, 406, 406, 406, 406, 433, 433, 451, 451, 462, 462, 472, 472, 479, 479, 527, 527, 540, 540]}}, "density_of_states": {"bin_width_cm-1": 40, "percent_of_modes": [1, 7, 6, 7, 4, 4, 8, 9, 12, 8, 7, 9, 7, 4], "percent_imaginary": 5.9}, "mean_frequency_cm-1": null, "zero_point_energy_meV_per_atom": null, "vibrational_entropy_J_per_K_mol_atoms": null, "isochoric_heat_capacity_J_per_K_mol_atoms": null}, "ground_state": {"method": "r²SCAN", "program": "our DFT code", "energy_above_hull_meV_per_atom": 86, "magnetic_order": "none"}, "notes_on_the_results": {"notes": ["The imaginary modes weren't calculated again with more k-points, although too few can make one where the bands are steep.", "There are imaginary modes at 8 of the 8 wavevectors that were calculated. The lowest calculated mode is 462i cm⁻¹ at Γ. It has 98% of its kinetic energy on O. O moves furthest. So the crystal, as calculated, would distort at 0 K.", "The sums over the modes don't count as values, since they need every mode to be real. With every imaginary mode, which is 5.9% of all, taken as a real one of the same size, the sums over the zone give a mean frequency of 294 cm⁻¹, a zero-point energy of 54.6 meV per atom, and at 298 K an entropy of 23.4 and a heat capacity of 20.6 J/(K·mol of atoms).", "It's calculated as a metal, without LO–TO splitting, so if the real crystal has a gap, the top of each band of modes may be too low.", "The remaining notes are on the crystal's structure and ground state.", "By the formula's charges, its Bi has a partly filled s shell, so in the real crystal those ions may split into two valences and open a gap. In our tests BaBiO₃, SrBiO₃ and BiO₂ were metals with one Bi site, but had gaps in lower forms with two."]}, "run_times": {"this_property": ["Our DFT code, r²SCAN single point (20 atoms, 192 k-points): 25 s on 4 vCPUs (AMD EPYC).", "Our DFT code, r²SCAN single point, 80 runs: from 14 s (20 atoms, 192 k-points) to 67 s (40 atoms, 96 k-points) on 16 vCPUs (AMD EPYC), summing to 53 min.", "phonopy, phonon spectrum and thermal properties from given force constants (20 atoms): 3 s on 4 vCPUs (AMD EPYC).", "phonopy, phonon density of states from given force constants (20 atoms): 2 s on 4 vCPUs (AMD EPYC).", "phonopy, phonon dispersion from given force constants (20 atoms): 2 s on 4 vCPUs (AMD EPYC).", "Together these used 14 vCPU-hours."]}}